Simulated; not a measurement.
{"formula": "CuGeAsSe", "space_group": "R3m", "property": "Raman spectrum", "method": {"name": "harmonic modes at Γ, from force constants by perturbation theory in r²SCAN", "program": "The DFT code, with our own scripts for the modes and their symmetries", "known_error": "In our tests on 8 metals, half of 23 measured Raman lines were met within 2.1%, but three were 13 to 15% off."}, "notes": ["Only a few kinds of bond are examined in naming a mode's motion, so it may also stretch others.", "The lines' areas aren't calculated.", "The k-points can move a metal's low modes far: in our tests a denser mesh raised one by half in one metal, and made a large imaginary one real in another.", "The remaining notes are on the crystal's structure and ground state.", "r²SCAN puts Cu's and Ag's filled d levels too high, so such a compound's gap is typically 0.6 to 1.1 eV too narrow, and can close."], "caution": "Some of these results are doubtful; see the notes after them.", "structure": {"cell": {"a": 3.948, "c": 19.324}, "sites": [["Cu", "3a", 0, 0, 0], ["Ge", "3a", 0, 0, 0.4908], ["As", "3a", 0, 0, 0.8779], ["Se", "3a", 0, 0, 0.3682]], "relaxed_in": "r²SCAN", "starting_structure": "a calculated one from the Alexandria database"}, "values": {"lines_allowed_by_symmetry": 6, "strongest_line_cm-1": null, "strongest_line_percent_of_area": null, "strongest_line_efficiency_1e-9_per_cm_per_sr": null, "total_efficiency_1e-9_per_cm_per_sr": null, "lines": [{"frequency_cm-1": 56, "symmetry": "E", "kinetic_energy_and_motion": "Cu 26%, Se 25%, As 25%"}, {"frequency_cm-1": 149, "symmetry": "A1", "kinetic_energy_and_motion": "Cu 66%, Se 26%"}, {"frequency_cm-1": 204, "symmetry": "E", "kinetic_energy_and_motion": "Cu 52%, Se 48%"}, {"frequency_cm-1": 217, "symmetry": "A1", "kinetic_energy_and_motion": "As 53%, Se 32%; stretches Cu–As"}, {"frequency_cm-1": 240, "symmetry": "E", "kinetic_energy_and_motion": "Ge 51%, As 49%"}, {"frequency_cm-1": 284, "symmetry": "A1", "kinetic_energy_and_motion": "Ge 64%, As 21%; stretches Ge–Se"}], "optical_modes_by_where_symmetry_allows_them": {"Raman and infrared": "3A1 + 3E"}}, "ground_state": {"method": "r²SCAN", "program": "dft", "energy_above_hull_meV_per_atom": 0, "magnetic_order": "none"}, "notes_on_the_results": {"notes": ["In r²SCAN the crystal has no gap, so any laser would be in resonance.", "A separate calculation of its harmonic spectrum, by frozen waves, found no imaginary mode at its own wavevectors."]}, "run_times": {"this_property": ["r²SCAN DFPT Γ-point phonons with their ground state (4 atoms, 2,704 k-points): 18 min on 16 vCPUs (Intel Xeon)."]}}